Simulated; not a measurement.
{"formula": "CoPd4Pt4", "space_group": "I4/mmm", "property": "magnetocrystalline anisotropy and orbital moments", "method": {"name": "r²SCAN with spin–orbit coupling, in the projected form, by second variation, summed by tetrahedra", "program": "dft", "known_error": "On 20 ferromagnetic metals in our tests, given their measured structures and orders, it had the measured easy direction for 16 and the anisotropy constant within a factor of two for 10, but another order can reverse its sign. r²SCAN has no unique form for spins that can tilt. On 60 random magnets with small cells, in the DFT code but with smearing, older PAW data and coarser k-meshes, the spin–orbit part in its multicollinear form, which we trust less, differed from the projected form's by a median of 21%, and had the other sign for 6. In the projected form, second variation came within 10% of self-consistent runs for 56 of the 58 of those that had both."}, "notes": ["The anisotropy field is 2K/M, the magnetic hardness is √(K/μ₀M²), and the bound on the energy product is for a coercivity as large as that field.", "With so heavy an element, second variation can be a third off a self-consistent result.", "The anisotropy is for 0 K, and includes the dipolar energy. We haven't tested the orbital moments against measurements.", "The remaining notes are on the crystal's structure and ground state.", "r²SCAN puts the magnetic metals Cr, Fe and Co too low in energy beside many of their compounds, so one that has been made can seem unstable, most of all where that element is among its competing phases.", "r²SCAN can give a metal moments that are too large, or that the real one lacks, and can choose the wrong order."], "structure": {"cell": {"a": 8.252, "c": 3.911}, "sites": [["Co", "2a", 0, 0, 0], ["Pd", "8i", 0.3291, 0, 0], ["Pt", "8h", 0.337, 0.337, 0]], "relaxed_in": "r²SCAN", "starting_structure": "a calculated one from the Alexandria database"}, "values": {"anisotropy_constant_MJ_per_m3": 0.96, "anisotropy_energy_meV_per_magnetic_atom": 0.8, "easy_axis": "c", "direction_is_clear_of_the_k_point_error": true, "anisotropy_field_T": 5.3, "magnetic_hardness_parameter": 2.43, "bound_on_the_energy_product_kJ_per_m3": 41, "spin_magnetisation_T": 0.45, "orbital_moments_μB": {"spins along c": {"Co": 0.099, "Pd": 0.011, "Pt": 0.113}, "spins along [110]": {"Co": 0.031, "Pd": 0.013, "Pt": 0.125}}}, "ground_state": {"method": "r²SCAN", "program": "dft", "energy_above_hull_meV_per_atom": 18, "magnetic_order": "ferromagnetic"}, "notes_on_the_results": {"notes": ["Spin–orbit coupling is added to the collinear state by second variation. In r²SCAN the spin moments within atomic spheres are Co 2.34, Pd 0.35, Pt 0.41 μB. The magnetic atoms are taken to be those of Co.", "The easy axis is c. Spins at right angles to it, along [110], cost 0.80 meV per magnetic atom more, so K = 0.96 MJ/m³, to within about 0.22 from the k-points and how they are summed. Within the plane, [110] is easier than a by 0.27 meV per magnetic atom.", "In meV per magnetic atom, the energy along [110] less that along c is made of +1.01 from spin–orbit coupling in second variation with smearing, −0.23 from removing the smearing and +0.01 from the dipolar fields between the atoms (without a sample's shape). Half the change in each element's spin–orbit energy is Co +0.76, Pd −0.67, Pt +0.75. That splits what two elements cause together equally between them, and would add up to the first part if second order were exact.", "Orbital moments are means over a site's atoms, projected on orthogonalised (Löwdin) atomic orbitals, in second variation, and positive where parallel to the atom's spin.", "The dipolar part is summed over the spin density of the run without spin–orbit coupling. It leaves out each atom's field on itself, taking an atom to be all the points that lie nearest to it.", "In its projected form, r²SCAN sees the spin density only along the direction that is being tested, so a tilt of the spins away from that direction has no exchange field.", "The finest k-mesh has 9,720 points. The directions' energies are summed on it by tetrahedra, which have no smearing but converge more slowly with the k-mesh. The density, the spin and orbital moments and the elements' shares have a Gaussian smearing of 0.1 eV. The PAW data and the cutoff, of 627 eV, are the defaults of the DFT code."]}, "run_times": {"this_property": ["r²SCAN single point (9 atoms, 360 k-points, spin-polarised): 38 s on 4 vCPUs (Intel Xeon).", "NumPy and SciPy, dipolar sum over the spin density: 6 s on 4 vCPUs (Intel Xeon).", "r²SCAN single point with force-theorem magnetic anisotropy, continued from the converged state, 2 runs (9 atoms, 360 k-points, spin-polarised): 5.0 min (2,880-point k-mesh for the non-self-consistent bands) and 12 min (9,720-point k-mesh for the non-self-consistent bands) on 4 vCPUs (Intel Xeon).", "Together these used 69 vCPU-minutes."]}}